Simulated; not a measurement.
{"formula": "Nb3Mn3Ge2Si", "space_group": "P-62m", "property": "magnetic moments under pressure", "method": {"name": "r²SCAN, from cells of slightly less and more volume with the shape and atoms relaxed, at 0 K", "program": "dft", "known_error": "In our tests of r²SCAN on three strongly magnetic metals, the net moment's fall with pressure was within 12% of the measured one in two of them, but three times too small in YFe₂, and in 29 crystals whose d ln m/d ln V was 1 or more, another meta-GGA found no magnetic order in half, and typically differed by a factor of two in the rest."}, "notes": ["r²SCAN can give V, Cr or Mn moments that are too large, or that the real metal lacks, and may then make it far too soft. In one test, on ten metals in which a third or more of the atoms were of those elements and had at least 1 μB, three bulk moduli were 24 to 43% below the measured ones, and the rest within 18%.", "The remaining notes are on the crystal's structure and ground state.", "A non-collinear magnetic order, of which none was calculated, may be lower.", "r²SCAN can give a metal moments that are too large, or that the real one lacks, and can choose the wrong order.", "r²SCAN's large moments on Mn made several metals' volumes over 5% too large in our tests."], "caution": "The crystal's structure or ground state is in some doubt; see the notes after the results.", "values": {"log_moment_slope_with_log_volume": 1.09, "hydrostatic_bulk_modulus_GPa": 158}, "structure": {"cell": {"a": 6.592, "c": 3.607}, "sites": [["Nb", "3f", 0.4076, 0, 0], ["Mn", "3g", 0.7564, 0, 0.5], ["Ge", "2d", "1/3", "2/3", 0.5], ["Si", "1a", 0, 0, 0]], "relaxed_in": "r²SCAN", "starting_structure": "a guess, made by putting other elements into another crystal's structure, and relaxing or resizing it with learned potentials"}, "ground_state": {"method": "r²SCAN", "program": "dft", "energy_above_hull_meV_per_atom": 0, "magnetic_order": "antiferromagnetic"}, "notes_on_the_results": {"notes": ["With 2% less and more volume (steps of 0.02 in ln V), and the shape and atoms relaxed, in the same magnetic order, the pressure changes by +3.30 and −3.02 GPa, which is a bulk modulus of 158 GPa. Each 1% of volume changes a by 0.32% and c by 0.35%.", "The integral of the spin density's size, which is 1.28 μB per atom, changes by −2.19% when squeezed and by +2.15% when stretched, so d ln m/d ln V is 1.09.", "The remaining notes are on the crystal's structure and ground state.", "In its magnetic order, a distortion shifts atoms by up to 0.02 Å, which is averaged out in the structure that is given."]}, "run_times": {"this_property": ["r²SCAN relaxation in a fixed cell, 8 runs (18 atoms, 360 k-points, spin-polarised): from 63 s (3 steps) to 99 s (5 steps) on 16 vCPUs (AMD EPYC), summing to 10 min."]}}